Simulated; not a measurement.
{"formula": "Y3Co2Al7", "space_group": "R-3m", "property": "magnetic moments under pressure", "method": {"name": "r²SCAN, from cells of slightly less and more volume with the shape and atoms relaxed, at 0 K", "program": "dft", "known_error": "In our tests of r²SCAN on three strongly magnetic metals, the net moment's fall with pressure was within 12% of the measured one in two of them, but three times too small in YFe₂, and in 29 crystals whose d ln m/d ln V was 1 or more, another meta-GGA found no magnetic order in half, and typically differed by a factor of two in the rest."}, "notes": ["The remaining notes are on the crystal's structure and ground state.", "r²SCAN puts the magnetic metals Cr, Fe and Co too low in energy beside many of their compounds, so one that has been made can seem unstable, most of all where that element is among its competing phases.", "r²SCAN can give a metal moments that are too large, or that the real one lacks, and can choose the wrong order."], "caution": "The crystal's structure or ground state is in some doubt; see the notes after the results.", "structure": {"cell": {"a": 5.437, "c": 25.415}, "sites": [["Y", "3a", 0, 0, 0], ["Y", "6c", 0, 0, 0.1444], ["Co", "6c", 0, 0, 0.3347], ["Al", "3b", 0, 0, 0.5], ["Al", "18h", 0.1646, 0.8354, 0.2581]], "relaxed_in": "r²SCAN", "starting_structure": "a calculated one from the Open Quantum Materials Database"}, "values": {"log_moment_slope_with_log_volume": 0.97, "hydrostatic_bulk_modulus_GPa": 94.6}, "ground_state": {"method": "r²SCAN", "program": "dft", "energy_above_hull_meV_per_atom": 54, "magnetic_order": "ferromagnetic", "kind_of_order_is_decided_in_this_method": false}, "notes_on_the_results": {"notes": ["With 2% less and more volume (steps of 0.02 in ln V), and the shape and atoms relaxed, in the same magnetic order, the pressure changes by +1.97 and −1.81 GPa, which is a bulk modulus of 94.6 GPa. Each 1% of volume changes a by 0.35% and c by 0.30%.", "The integral of the spin density's size, which is 0.28 μB per atom, changes by −2.02% when squeezed and by +1.88% when stretched, so d ln m/d ln V is 0.97. The net moment changes by −0.034 and +0.028 μB per formula unit.", "The remaining notes are on the crystal's structure and ground state.", "The magnetic order is undecided, since an order that lay near or below parallel spins in rougher runs has no final run on this structure.", "A distortion to a lower symmetry shifts atoms by up to 0.10 Å, which is averaged out in the structure that is given."]}, "run_times": {"this_property": ["r²SCAN relaxation in a fixed cell, 7 runs (48 atoms, 120 k-points, spin-polarised): from 9.0 min to 14 min (both of those: 4 steps) on 16 vCPUs (Intel Xeon), summing to 86 min."]}}